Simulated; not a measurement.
{"formula": "BiBO3", "space_group": "P2_1/c", "property": "point defect", "of": {"defect": "Cl on O's site", "site": ["O", "4e", 0.1651, 0.6229, 0.4663]}, "method": {"name": "r²SCAN supercell at one k-point, searched from several starting structures in PBEsol, relaxed in VASP, given its energies by single points in our DFT code, corrected for its size, and set against HSE06's band edges", "program": "VASP 6.6.1 for the supercells' structures, with our DFT code for their energies, our DFT code for the band edges and the permittivity, and pydefect 0.10.1 for the correction", "known_error": "Twenty donors' levels were 0.15 eV from measured ones on average, but the seven deeper than 0.1 eV were 0.4 off and the worst 1.4; formation energies were 0.5 eV off for Schottky and Frenkel pairs, nearly all in halides, and a like calculation of neutral oxygen vacancies was 0.8 eV off. All those tests but the oxygen vacancies' had VASP's energies for the supercells, and not our DFT code's. The cells weren't relaxed again in our DFT code, which would usually change the energies only slightly."}, "notes": ["Only the nearest neighbours are listed, so longer bonds may be left out. In such a compound of Bi, HSE06's gap may be too wide as well as too narrow, and the levels' depths err with it. The edges' error also passes into the formation energies of charged states, and of those with a shallow or localised carrier.", "The remaining notes are on the crystal's structure and ground state.", "With spin–orbit coupling a gap in r²SCAN is usually too narrow, so it needn't be nearer the real one than the gap without."], "caution": "Some of these results are doubtful; see the notes after them.", "structure": {"cell": {"a": 6.616, "b": 5.052, "c": 8.321, "beta": 109.25}, "sites": [["Bi", "4e", 0.2414, 0.2395, 0.1237], ["B", "4e", 0.2895, 0.7472, 0.8878], ["O", "4e", 0.1651, 0.6229, 0.4663], ["O", "4e", 0.2614, 0.0223, 0.363], ["O", "4e", 0.4296, 0.615, 0.3281]], "relaxed_in": "r²SCAN", "starting_structure": "a measured one from the Crystallography Open Database"}, "values": {"host_band_gap_eV": 4.43, "stable_charges": [1], "further_charges_may_be_stable": true, "transition_levels": [], "formation_energy_with_fermi_level_at_valence_band_top_eV": {"+1": 0.71}, "formation_energy_with_fermi_level_in_mid_gap_eV": 2.93, "growth_for_these_energies": {"favours_the_defect": "most", "chemical_potentials_from_elements_at_0_K_eV": {"Cl": -2.06, "O": -2.21}, "in_equilibrium_with": ["elemental Bi", "solid Bi₄O₃(BO₃)₂ from the Materials Project", "solid Bi₃B₅O₁₂ from the Materials Project", "solid Bi₂₄O₃₁Cl₁₀ from the Materials Project"]}}, "ground_state": {"method": "r²SCAN", "program": "our DFT code", "energy_above_hull_meV_per_atom": 0, "magnetic_order": "none"}, "notes_on_the_results": {"notes": ["Charges from +1 to −1 were calculated, in a supercell of 80 atoms whose images lie 10.1 Å apart. There, at one mean-value k-point, away from Γ, VASP relaxed 13 defect structures with PBEsol, and then, with r²SCAN, the best at each charge that the defect held. A relaxation stops, often at its first step in the second functional, once it is predicted to gain under 4 meV more in the first or 8 meV in the second, and that gain is counted. One that runs out of steps may have up to 50 meV left. The size correction (after Kumagai and Oba) uses a static permittivity of 12 to 24 by axis. Of three sites it is on the one that is lowest at a charge of +1, by 0.09 and 0.12 eV in PBEsol. Its other charges were started only there, and on another site its levels may differ.", "Aligned by the mean electrostatic potential, HSE06's valence-band top lies 0.51 eV below r²SCAN's, and its conduction-band bottom 0.25 eV above r²SCAN's, whose gap is 3.67 eV with the supercell's settings. These values leave out spin–orbit coupling, which narrows the ground state's gap by 0.46 eV. Unless it is said below, a deep level stays put while those edges move, so its depth changes by that edge's shift.", "The formation energies and levels are from single points in our DFT code with r²SCAN, at the same k-point, on the structures that VASP relaxed: the perfect cell's and the defect's at charges of +1, 0 and −1. The elements' energies are our DFT code's too, as the chemical potentials are. The structures, the spins, the orbitals that decide which states count and the relaxation that follows a capture are VASP's. So are r²SCAN's own gap and band edges above.", "At a charge of +1, it has 1 B at 1.86 Å and 1 Bi at 2.74 Å, where O had 1 B at 1.37 Å and 1 Bi at 2.21 Å, and lies 0.3 Å off the site. At a charge of −1, it has 1 B at 1.85 Å, where O had 1 B at 1.37 Å, and lies 0.9 Å off the site, and one O atom has moved 1.2 Å away from the defect's site.", "The following capture's numbers are only for information, and aren't settled, since the energy of one of its two charges isn't. At a charge of −1 the defect can capture a hole from the valence-band top, which frees 3.47 eV. The atoms then move, by 15.2 amu^½ Å in mass-weighted distance, and give 1.61 eV to phonons, so the emission peaks at 1.85 eV. Of that relaxation, 0.30 eV is the correction for the cell's size, mostly for the ions' polarisation beyond it. The motion and its forces are only those within the cell. By the forces that set off that motion, the phonons' mean energy is 33 meV, and so the Huang–Rhys factor is 50. That makes the band 0.54 eV wide at half its height in the cold, and 0.72 eV at 300 K. The two states' parabolas cross 0.53 eV up, which is the classical barrier to capture without light. Any error in HSE06's gap passes into these energies. This capture is at the level (0/−1), 3.47 eV above the valence-band top and 0.96 eV below the conduction-band bottom. That isn't among the levels above, since the state at a charge of 0 misses being stable by 0.01 eV where it comes nearest. In that state, with one unpaired electron and 75% of the atoms' spin on one Bi, it has 1 B at 1.85 Å, where O had 1 B at 1.37 Å, and lies 1.6 Å off the site.", "At a charge of −1, but for the move of the conduction-band bottom to HSE06's, electrons are bound hardly more deeply than in the perfect crystal, if at all, and may lie on the host. So that charge isn't counted. Whether a charge more negative than +1 is stable isn't known, since that turns on an energy that this method can't give.", "These numbers aren't settled, and are only for information. With the Fermi level at the valence-band top, the formation energy came out at 4.20 eV at a charge of 0 and 7.66 eV at −1. Counted from the valence-band top, the runs put the level (+1/−1) at 3.48 eV.", "Cl₂ and O₂ are taken as no richer than at 1000 K and 1 bar, and all else is at 0 K. The supercell's shape and volume were held, and the strain around this Cl reaches its images, so the formation energies may be too high or too low.", "The remaining notes are on the crystal's structure and ground state.", "Without spin–orbit coupling, a wide gap in r²SCAN of an oxide of Bi is typically within about 10% of the measured edge of absorption."]}, "run_times": {"this_property": ["Our DFT code, r²SCAN single point, 2 runs (20 atoms): 7 s (36 k-points) and 19 s (150 k-points) on 4 vCPUs.", "Our DFT code, HSE06 single point with band energies (20 atoms, 24 k-points, bands at 3 k-points): 1.8 min on 16 vCPUs (Intel Xeon).", "Our DFT code, r²SCAN single point with band energies (20 atoms, 72 k-points, bands at 4 k-points): 21 s on 4 vCPUs (AMD EPYC).", "Our DFT code, r²SCAN DFPT Γ-point phonons, permittivity and Born charges with their ground state (20 atoms, 36 k-points, further k-points of its own for the field's response): 41 s on 16 vCPUs (AMD EPYC).", "pydefect, finite-size charge corrections, 13 runs: 1 to 2 s each on 4 vCPUs (AMD EPYC), summing to 23 s.", "Our DFT code, r²SCAN single point, 4 runs (80 atoms, 1 k-point): from 19 s (charged cell) to 34 s (spin-polarised) on 4 vCPUs (Intel Xeon), summing to 95 s.", "Its runs, timed or not, include those on the perfect crystal, and any on an element, but not those behind its hull of competing phases."]}}